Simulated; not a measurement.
{"title": "Diffusion of Sc through ZrC, by Zr vacancies", "series": ["Guests in ZrC, on the Zr site", "Sc in conducting carbides, on a metal's site"], "method": "Plane-wave PAW DFT in our DFT code, in a neutral periodic cell of the ideal crystal, of fixed size, at 0 K, with no zero-point energy or spin–orbit coupling. The learned potentials PET-MAD-S 1.6 and PET-OMat-S 1.0 proposed starting structures, and give none of the values. r²SCAN relaxed them with quicker settings: a 2×2×2 k-mesh, a smearing of 0.2 eV, coarser grids, larger cores for a host's late metals, and plane waves that fade out around 390 eV. r²SCAN's energies are single points at those structures, on a 5×5×5 mesh (interpolated from a coarser one) with that cutoff at 390 eV and a search for lower electronic and magnetic states, and are extrapolated from a smearing of 0.1 eV to none. PBEsol, RPBE and optB86b-vdW gave single points on the coarse mesh, with spin only where r²SCAN has moments and with those structures stretched to each one's own lattice, and take r²SCAN's correction for the mesh.", "search": "As the barrier was high, each potential led a search of its own. In the one that is kept, the potential found 76 forms and tried 197 paths between them. Over both, r²SCAN made 112 relaxations, screened the saddles that could matter by single points, and made 85 climbing-image elastic bands, from bent starts. No saddle's vibrations were calculated. The search allows one vacancy, within 6.0 Å of the guest, and at most one host atom on a wrong site, so it leaves out clusters of vacancies. This is diffusion through the perfect lattice, while in a real film grain boundaries are often much faster.", "definitions": "The migration barrier is the highest saddle of the lowest path found on which the guest can travel without end, over the defect's lowest form. The pair has to travel as a whole, so the vacancy must also get round the guest, or leave it and come back. A binding energy is positive where the two attract. The activation energies are the highest saddle over the lone guest on its site, with and without the cost of making the vacancy, and hold at low temperature while few guests are paired. But where a vacancy costs less than the binding energy, most guests on these sites are paired in equilibrium, so the one with equilibrium vacancies counts from the pair, and equals the migration barrier. Clusters aren't allowed for. A guest that prefers another sort of site has to pay that difference too. A removed host atom goes to a reservoir at either of two limits. Each is where the host meets that pure element (hexagonal close-packed Zr; diamond) or, if that comes first, where the other element's vacancies cost nothing. Each method has its own limits, which are named as in r²SCAN. These are outer bounds, which ignore antisites, the host's other compounds and any that the guest would form. A relaxation volume is by how much the defect would swell a free crystal, and directions are on the conventional cell's three axes.", "known_errors": "Against measurements, the main method's activation energies with equilibrium vacancies, taken at a pure element's chemical potential or midway between the two and not at these records' narrower limits, were 51% off on average (2.25 eV, and at worst 101% too high, for Mo in MoSi₂) for 10 cases in TiC, ZrC, NbC, NiAl, MoSi₂, TiSi₂, CoSi₂ and TiN, and 9 were too high. That misses our mark for the values. The other functionals erred alike. The cell's size and the search's limits explain a part. The rest, which wasn't tested, is probably that real samples are off stoichiometry, and diffuse by clusters of defects or along boundaries. So diffusion in a real film may be many decades faster. The barrier wasn't checked apart from the other terms. In tests, a final mesh 1.6 times as dense moved 9 barriers by 0.01 eV on average (0.4% of their size, and 0.03 eV at most), and 21 vacancies' formation energies by 0.03 eV on average (1.4% of their size, and 0.13 eV at most). Cells of twice the size moved 14 barriers by 0.09 eV on average (3.0% of their size, and 0.39 eV at most), and 12 vacancies' formation energies by 0.07 eV on average (2.3% of their size, and 0.29 eV at most). VASP in our DFT code's place moved 7 barriers by 0.01 eV on average (0.3% of their size, and 0.02 eV at most), and 4 vacancies' formation energies by 0.01 eV on average (0.3% of their size, and 0.02 eV at most). The search can miss a lower path or form. Of 53 routes that a test searched again, twice as hard and with other potentials, 4 ended with a saddle or a resting form over 0.1 eV lower, and 2 with one that much higher, by up to 23% of the barrier. Binding energies are less sure in proportion. The denser mesh moved 7 of them by 0.03 eV on average (9% of their size, and 0.06 eV at most), and the larger cells moved 10 by 0.04 eV (10%, and 0.14 eV at most).", "host": {"name": "ZrC", "structure": "rock salt", "space_group": "Fm-3m (225)", "r²SCAN lattice constants, Å": [4.712, 4.712, 4.712], "r²SCAN bulk modulus, GPa": 230, "supercell": "128 sites, at least 13.33 Å from their images", "formation energy, eV per atom": {"r²SCAN": -1.06, "PBEsol": -0.93, "RPBE": -0.92, "optB86b-vdW": -0.99}, "r²SCAN mean Bader charges, e": {"Zr": 2.0, "C": -2.0}, "r²SCAN chemical potentials, in eV from the pure elements'": {"Zr-rich (where C vacancies cost nothing)": {"Zr": -0.98, "C": -1.14}, "C-rich": {"Zr": -2.13, "C": 0.0}}}, "values": {"migration barrier, eV": {"r²SCAN": 5.06, "PBEsol": 5.3, "RPBE": 4.99, "optB86b-vdW": 4.91}, "vacancy's formation energy, eV": {"against pure Zr": {"r²SCAN": 8.07, "PBEsol": 7.75, "RPBE": 7.06, "optB86b-vdW": 8.17}, "Zr-rich (where C vacancies cost nothing)": {"r²SCAN": 7.08, "PBEsol": 6.85, "RPBE": 6.09, "optB86b-vdW": 7.38}, "C-rich": {"r²SCAN": 5.94, "PBEsol": 5.88, "RPBE": 5.21, "optB86b-vdW": 6.19}}, "activation energy with equilibrium vacancies, eV": {"Zr-rich (where C vacancies cost nothing)": {"r²SCAN": 11.53, "PBEsol": 11.64, "RPBE": 10.57, "optB86b-vdW": 11.76}, "C-rich": {"r²SCAN": 10.38, "PBEsol": 10.67, "RPBE": 9.7, "optB86b-vdW": 10.58}}, "the lone vacancy": "It rebuilds itself, which gains 1.78 eV in r²SCAN with the quicker settings. Empty or shared sites: Zr, C, C. An atom of C lies off the sites, 1.35 Å from an atom of C. An atom of C lies off the sites, 1.35 Å from an atom of C.", "binding energy of the lowest pair, eV": {"r²SCAN": 0.61}, "activation energy at a fixed concentration of vacancies, eV": {"r²SCAN": 4.44, "PBEsol": 4.79, "RPBE": 4.48, "optB86b-vdW": 4.39}, "the path's highest hop that moves the guest": {"in which": "the guest moves 2.67 Å", "its top over the lowest pair, eV": {"r²SCAN": 4.3, "PBEsol": 4.49, "RPBE": 4.19, "optB86b-vdW": 4.11}}, "directions": "That barrier is for travel in all three dimensions."}, "rates": {"about": "Each is log₁₀ of a rate in s⁻¹, as ν exp(−E/kT) with that functional's energy. ν is 4.6 THz, the frequency in a sine-shaped well of the limiting hop's r²SCAN height, length and mass. That leaves out the entropy and the number of equivalent hops, which can add two or more decades, and an error of 0.1 eV is 0.75 decades at 400 °C.", "one pair's passages over the highest saddle": {"100 °C": {"r²SCAN": -55.6, "PBEsol": -58.9, "RPBE": -54.7, "optB86b-vdW": -53.7}, "400 °C": {"r²SCAN": -25.2, "PBEsol": -27.0, "RPBE": -24.7, "optB86b-vdW": -24.1}, "800 °C": {"r²SCAN": -11.1, "PBEsol": -12.2, "RPBE": -10.8, "optB86b-vdW": -10.4}}}, "the lowest form, in r²SCAN": {"form": "The guest is on a site of Zr, 0.23 Å from its centre. Empty or shared sites: Zr (3.6 Å from the guest), C (4.3 Å from the guest), C (4.3 Å from the guest). An atom of C (2.2 Å from the guest) lies off the sites, 1.35 Å from an atom of C. An atom of C (4.9 Å from the guest) lies off the sites, 1.35 Å from an atom of C.", "guest's nearest atoms' distances, Å": {"C": [2.23, 2.24, 2.24, 2.4, 2.4, 2.41, 2.41]}, "guest's Bader charge, e": 1.7, "guest's Bader volume, Å³": 9.0, "guest's moment, μB": 0.0, "relaxation volume, Å³": 1.9, "atoms around the guest (x y z from it, Å)": "C 1.57 0.00 1.57; C 0.16 0.00 -2.23; C -2.23 0.00 0.16; C 0.16 -2.39 0.16; C 0.16 2.39 0.16; C 2.36 0.00 0.48; C 0.48 0.00 2.36; Zr -2.17 0.00 -2.17; Zr 0.15 -2.37 -2.21; Zr -2.21 -2.37 0.15; Zr -2.21 2.37 0.15; Zr 0.15 2.37 -2.21; Zr 2.49 0.00 -2.26; Zr -2.26 0.00 2.49; Zr 0.08 -2.39 2.48; Zr 2.48 -2.39 0.08; Zr 0.08 2.39 2.48; Zr 2.48 2.39 0.08"}, "the highest saddle, in r²SCAN": {"on a hop in which": "an atom of Zr moves 3.4 Å", "guest's nearest atoms' distances, Å": {"C": [2.25, 2.3, 2.37, 2.38, 2.38, 2.86]}, "guest's Bader charge, e": 1.68, "guest's Bader volume, Å³": 10.1, "guest's moment, μB": 0.1, "relaxation volume, Å³": 6.2, "atoms around the guest (x y z from it, Å)": "C -2.25 -0.07 -0.02; C 0.11 2.30 -0.02; C 0.07 -0.03 2.37; C 0.11 -0.05 -2.38; C 0.30 -2.36 0.08; C 1.44 -2.34 0.80; Zr -2.27 2.31 -0.02; Zr -2.27 -0.03 2.34; Zr 0.09 2.30 2.33; Zr -2.25 -0.06 -2.38; Zr 0.10 2.29 -2.37; Zr -2.29 -2.40 -0.02; Zr 0.16 -2.37 -2.41; Zr 2.47 2.40 -0.03; Zr -0.06 -2.39 2.49; Zr 2.42 0.02 2.50"}, "path": {"about": "Energies here are r²SCAN's with the quicker settings, over form A, which is the lowest with the final ones. These hops can be repeated without end, and each round advances the guest by 1.67 Å along [0 1 -1] on average.", "forms": {"A": {"energy, eV": 0.0, "form": "The guest is on a site of Zr, 0.23 Å from its centre. Empty or shared sites: Zr (3.6 Å from the guest), C (4.3 Å from the guest), C (4.3 Å from the guest). An atom of C (2.2 Å from the guest) lies off the sites, 1.35 Å from an atom of C. An atom of C (4.9 Å from the guest) lies off the sites, 1.35 Å from an atom of C."}, "B": {"energy, eV": 0.6, "form": "The guest is on a site of Zr, 0.25 Å from its centre. Empty or shared sites: Zr (3.6 Å from the guest), C (4.3 Å from the guest), C (5.5 Å from the guest). An atom of C (2.2 Å from the guest) lies off the sites, 1.35 Å from an atom of C. An atom of C (4.5 Å from the guest) lies off the sites, 1.35 Å from an atom of C."}, "C": {"energy, eV": 0.16, "form": "The guest is on a site of Zr, 0.08 Å from its centre. Empty or shared sites: C (2.4 Å from the guest), Zr (3.4 Å from the guest), C (5.3 Å from the guest). An atom of C (2.9 Å from the guest) lies off the sites, 1.35 Å from an atom of C. An atom of C (4.2 Å from the guest) lies off the sites, 1.35 Å from an atom of C."}, "D": {"energy, eV": 0.26, "form": "The guest is on a site of Zr, 0.06 Å from its centre. Empty or shared sites: C (2.4 Å from the guest), Zr (3.4 Å from the guest), C (5.3 Å from the guest). An atom of C (3.1 Å from the guest) lies off the sites, 1.49 Å from an atom of C. An atom of C (3.8 Å from the guest) lies off the sites, 1.51 Å from an atom of C."}, "E": {"energy, eV": 0.42, "form": "The guest is on a site of Zr, 0.1 Å from its centre. Empty or shared sites: C (2.4 Å from the guest), Zr (3.4 Å from the guest). An atom of C (2.9 Å from the guest) lies off the sites, 1.34 Å from an atom of C."}, "F": {"energy, eV": 3.68, "form": "The guest is on a site of Zr, 0.11 Å from its centre. Empty or shared sites: C (2.4 Å from the guest), Zr (4.8 Å from the guest). An atom of C (2.3 Å from the guest) lies off the sites, 1.52 Å from an atom of C."}, "G": {"energy, eV": 3.27, "form": "The guest is on a site of Zr, 0.41 Å from its centre. Empty or shared sites: C (2.6 Å from the guest), Zr (5.0 Å from the guest). An atom of C (2.1 Å from the guest) lies off the sites, 1.5 Å from an atom of C."}, "H": {"energy, eV": 0.55, "form": "The guest is on a site of Zr, 0.05 Å from its centre. Empty or shared sites: C (2.4 Å from the guest), Zr (3.4 Å from the guest). An atom of C (3.6 Å from the guest) lies off the sites, 1.34 Å from an atom of C."}, "I": {"energy, eV": 0.86, "form": "The guest is on a site of Zr, 0.12 Å from its centre. Empty or shared sites: C (2.5 Å from the guest), Zr (3.4 Å from the guest). An atom of C (4.1 Å from the guest) lies off the sites, 1.34 Å from an atom of C."}, "J": {"energy, eV": 1.18, "form": "The guest is on a site of Zr, 0.1 Å from its centre. Empty or shared sites: C (2.5 Å from the guest), Zr (3.4 Å from the guest). An atom of C (4.3 Å from the guest) lies off the sites, 1.52 Å from an atom of C."}, "K": {"energy, eV": 0.68, "form": "The guest is on a site of Zr, 0.11 Å from its centre. Empty or shared sites: C (2.5 Å from the guest), Zr (3.4 Å from the guest). An atom of C (4.1 Å from the guest) lies off the sites, 1.35 Å from an atom of C."}, "L": {"energy, eV": 0.83, "form": "The guest is on a site of Zr, 0.09 Å from its centre. Empty or shared sites: C (2.4 Å from the guest), Zr (3.4 Å from the guest). An atom of C (4.6 Å from the guest) lies off the sites, 1.34 Å from an atom of C."}, "M": {"energy, eV": 3.72, "form": "The guest lies off the sites, 0.7 Å from the nearest. Empty or shared sites: C (1.9 Å from the guest), Zr (2.6 Å from the guest). An atom of C (2.1 Å from the guest) lies off the sites, 1.35 Å from an atom of C."}, "N": {"energy, eV": 4.14, "form": "The guest lies off the sites, 0.8 Å from the nearest. Empty or shared sites: Zr (0.8 Å from the guest), C (1.8 Å from the guest), Zr (2.6 Å from the guest). An atom of C (2.1 Å from the guest) lies off the sites, 1.52 Å from an atom of C."}, "O": {"energy, eV": 3.35, "form": "The guest is on a site of Zr, 0.42 Å from its centre. Empty or shared sites: C (2.6 Å from the guest), Zr (3.3 Å from the guest). An atom of C (2.1 Å from the guest) lies off the sites, 1.49 Å from an atom of C."}, "P": {"energy, eV": 2.5, "form": "The guest is on a site of Zr, 0.04 Å from its centre. Empty site: Zr (3.3 Å from the guest)."}, "Q": {"energy, eV": 0.31, "form": "The guest is on a site of Zr, 0.22 Å from its centre. Empty or shared sites: Zr (3.6 Å from the guest), C (4.3 Å from the guest). An atom of C (2.2 Å from the guest) lies off the sites, 1.35 Å from an atom of C."}, "R": {"energy, eV": 0.29, "form": "The guest is on a site of Zr, 0.05 Å from its centre. Empty or shared sites: Zr (3.4 Å from the guest), C (4.1 Å from the guest), C (4.1 Å from the guest). An atom of C (2.6 Å from the guest) lies off the sites, 1.5 Å from an atom of C. An atom of C (4.2 Å from the guest) lies off the sites, 1.5 Å from an atom of C."}}, "hops": [{"from": "A", "to": "B", "in which": "an atom of C moves 2.87 Å and an atom of C moves 1.22 Å", "top, eV": 1.59}, {"from": "B", "to": "C", "in which": "an atom of C moves 2.87 Å and an atom of C moves 1.25 Å", "top, eV": 1.76}, {"from": "C", "to": "D", "in which": "an atom of C moves 0.48 Å and an atom of C moves 0.48 Å", "top, eV": 0.47}, {"from": "D", "to": "E", "in which": "an atom of C moves 2.63 Å", "top, eV": 2.28}, {"from": "E", "to": "F", "in which": "an atom of Zr moves 3.4 Å", "top, eV": 5.12}, {"from": "F", "to": "G", "in which": "an atom of C moves 0.69 Å", "top, eV": 3.99}, {"from": "G", "to": "F", "in which": "an atom of C moves 0.69 Å", "top, eV": 3.99}, {"from": "F", "to": "E", "in which": "an atom of Zr moves 3.4 Å", "top, eV": 5.12}, {"from": "E", "to": "H", "in which": "an atom of C moves 1.28 Å", "top, eV": 1.18}, {"from": "H", "to": "I", "in which": "an atom of C moves 1.23 Å", "top, eV": 1.31}, {"from": "I", "to": "J", "in which": "an atom of C moves 0.75 Å", "top, eV": 1.41}, {"from": "J", "to": "K", "in which": "an atom of C moves 0.76 Å and an atom of C moves 0.61 Å", "top, eV": 1.37}, {"from": "K", "to": "L", "in which": "an atom of C moves 1.29 Å", "top, eV": 1.4}, {"from": "L", "to": "M", "in which": "the guest moves 2.67 Å", "top, eV": 4.33}, {"from": "M", "to": "N", "in which": "an atom of C moves 0.83 Å", "top, eV": 4.26}, {"from": "N", "to": "O", "in which": "an atom of C moves 1.6 Å", "top, eV": 4.41}, {"from": "O", "to": "P", "in which": "an atom of C moves 2.14 Å", "top, eV": 5.03}, {"from": "P", "to": "Q", "in which": "an atom of C moves 2.74 Å", "top, eV": 5.05}, {"from": "Q", "to": "R", "in which": "an atom of C moves 2.63 Å", "top, eV": 2.33}, {"from": "R", "to": "A", "in which": "an atom of C moves 0.52 Å and an atom of C moves 0.5 Å", "top, eV": 0.48}]}, "run_times": ["r²SCAN relaxation of the perfect supercell, in our DFT code (128 atoms): 56 s on 16 vCPUs (AMD EPYC).", "r²SCAN single points at the full cutoff, on the fine mesh with a search for lower electronic states, and on the coarse mesh, in our DFT code (128 atoms): 667 s on 16 vCPUs (AMD EPYC).", "single points in PBEsol, RPBE, optB86b-vdW, in our DFT code (128 atoms): 83 s on 8 vCPUs (AMD EPYC).", "relaxations of a reference crystal or molecule in each functional, in our DFT code, 8 runs (2 to 8 atoms): 4 to 13 s each on 8 vCPUs (AMD EPYC).", "a search for forms and paths with the learned potential PET-OMat-S 1.0, which only proposes structures (127 atoms): 2,383 s on 8 vCPUs (Intel Xeon).", "a stretch of the search for the lowest path, which is many r²SCAN relaxations and elastic bands, in our DFT code, 2 runs (127 atoms): 635 to 1,452 s each on one H100.", "a search for forms and paths with the learned potential PET-MAD-S 1.6, which only proposes structures (127 atoms): 18,331 s on 8 vCPUs (AMD EPYC 9755).", "r²SCAN single points at the full cutoff, on the fine mesh with a search for lower electronic states, and on the coarse mesh, in our DFT code, 7 runs (127 to 128 atoms): 26 to 68 s each on one H100.", "single points in PBEsol, RPBE, optB86b-vdW, in our DFT code, 3 runs (127 to 128 atoms): 9 to 38 s each on one H100.", "a search for single sites' forms with the learned potential PET-OMat-S 1.0, which only proposes structures, 2 runs (127 to 128 atoms): 62 to 346 s each on 4 vCPUs (AMD EPYC).", "r²SCAN relaxations of one site, in our DFT code, 2 runs (127 to 128 atoms): 95 to 669 s each on 8 vCPUs (AMD EPYC, AMD EPYC 9755)."]}